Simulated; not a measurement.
{"title": "SnCl₄(g) + H* → SnCl₃* + HCl(g), at a surface Ge atom next to Ge on H-covered Si(001)-2×1", "sort": "exchange with a surface group", "process": "epitaxy on Si from the vapour, or its doping, pretreatment or contamination", "equation": "SnCl₄(g) + H* → SnCl₃* + HCl(g)", "surface": "H-covered Si(001)-2×1: rows of dimers, eight to a cell. Each dangling bond bears H. The site is the two atoms of one dimer (Ge and Ge), which each bear H. The step takes place at the first of those two atoms. In the equation, * marks a group on the surface.", "molecules": ["tin tetrachloride"], "series": [{"series": "exchange with a surface group, as the reaction changes (crystal: Si; face: (001)-2×1; cover of the other sites: H; at a surface Ge atom next to Ge)", "what_changes": "the reaction", "here": "SnCl₄(g) + H* → SnCl₃* + HCl(g)"}, {"series": "exchange with a surface group, as the site's atoms change (reaction: SnCl₄(g) + H* → SnCl₃* + HCl(g); crystal: Si; face: (001)-2×1; cover of the other sites: H)", "what_changes": "the site's atoms", "here": "at a surface Ge atom next to Ge"}], "method": {"slab": "The slab has 7 atomic layers, and was built at the bulk's r²SCAN+rVV10 lattice constants. Its lowest two layers are held, as is the underside's ending of H. The top's reconstruction and cover were chosen, and weren't tested against others. For this record DFT relaxed all but the 64 held atoms of the slab's 160 (Ge₂Si₁₁₀H₄₈), in a periodic cell of 15.37 by 15.37 Å at 90° (2.36 nm²) that is 27.5 Å high.", "dft": "Plane-wave PAW DFT in our DFT code, with a cutoff of 510 eV (around which the plane waves fade out), the single k-point (0.25, 0.25), Gaussian smearing of 0.02 eV and a dipole correction. Each gas is one molecule in a box, at the same cutoff. Structures were converged on r²SCAN+rVV10's own forces, to 0.03 eV/Å unless a doubt says otherwise, by our optimiser, in which a learned potential only chooses the next point. Each energy is then a single point with a search for lower electronic states, magnetic ones included. The values in HSE06-D3(BJ), rev-vdW-DF2, RPBE and ωB97M-V are such single points on r²SCAN+rVV10's structures, and not those methods' own minima or saddles. RPBE has no dispersion term, so can put a state that dispersion binds, as it does a large adsorbed molecule, far too high.", "search": "Paths were searched with the potential PET-MAD (PET-MAD-S 1.6, learned from r²SCAN without spin), with D3(BJ) added. From 1 choice of reacting atoms it relaxed 112 poses with the bonds half made, tried to climb from 17 of them to saddles, and drove the bonds from 10 other starts, and found 10 paths, repeats included. 2 of the lowest paths were then tried in DFT. The record gives one that runs downhill from the gas if there is one, and otherwise the lowest, preferring those without side reactions. Each saddle has a negative curvature in DFT, and was followed down on both sides. A lower path, or another reaction altogether, may exist. Any barrier between the gas and the path's start wasn't searched for in DFT.", "zero_point_terms": "They are harmonic, from the vibrations of 11 atoms at and around the reacting bonds, with all the others held. Each is for r²SCAN+rVV10's own states, and needn't suit a method whose value is between others.", "warnings": "The optimiser's points go through the program's interface for dynamics, which can warn of a trajectory's energy whenever the search jumps to an unrelated structure. A real change of electronic state at a given structure shows against its single point, and is then listed as a doubt."}, "known_errors": ["This sort of step hasn't been checked against measurements. Where 17 of our saddles' energies from the gas were set against experiments, mostly for small molecules on silicon and metals, r²SCAN+rVV10 was off by 0.38 eV on average (70% of their mean size), and too low in 16. On the same structures the error was 0.30 eV (55%) in rev-vdW-DF2, 0.28 eV (51%) in RPBE.", "In 94 random steps of this kind, a second search with two to four times the tries found a path more than 0.1 eV lower, or one with no barrier, in 6, where barriers averaged 1.0 eV. Six slower ones hadn't ended, and neither search can find a mechanism that wasn't among its routes.", "On our structures, mostly of non-metals, VASP's single points repeated 133 of r²SCAN+rVV10's barriers to 0.008 eV on average (1% of their mean size), and 159 reaction energies to 0.012 eV (1%). A finer k-mesh moved such values by under 0.01 eV on average (under 1%), and by 0.17 eV at most.", "Energies are electronic ones, extrapolated to no smearing, with no zero-point, thermal or entropy terms and no spin–orbit coupling. They hold for this slab and coverage, and the slab's size wasn't varied for this case."], "doubts": ["Some of these results are doubtful; see the notes after them."], "reacting_bonds": {"site_and_mechanism": "the two bonds swap partners", "bonds_to_form": ["Sn161–Ge11", "Cl162–H159"], "bonds_to_break": ["Sn161–Cl162", "Ge11–H159"]}, "outcome": "Two saddles were found on the path.", "values": [{"quantity": "barrier", "definition": "The energy of saddle 1 less that of the path's start. It's the path's largest rise from a minimum to a later saddle.", "eV": {"r²SCAN+rVV10": 1.02, "HSE06-D3(BJ)": 1.06, "rev-vdW-DF2": 0.89, "RPBE": 1.41, "ωB97M-V": 1.29}, "agreement": "The slab's 4 methods with dispersion span 0.40 eV, or 39% of r²SCAN+rVV10's value.", "zero_point_term_to_add_eV": {"r²SCAN+rVV10": -0.06}}, {"quantity": "saddle's energy from the gas", "definition": "The energy of saddle 1 less that of the reactants apart. It's negative where the saddle lies below the gas's level.", "eV": {"r²SCAN+rVV10": 0.65, "HSE06-D3(BJ)": 0.51, "rev-vdW-DF2": 0.54, "RPBE": 1.79, "ωB97M-V": 0.81}, "agreement": "The slab's 4 methods with dispersion agree on the sign, and span 0.30 eV, or 46% of r²SCAN+rVV10's value. RPBE, without dispersion, has the same sign as r²SCAN+rVV10.", "zero_point_term_to_add_eV": {"r²SCAN+rVV10": -0.04}}, {"quantity": "reverse barrier", "definition": "The energy of saddle 1 less that of the path's end. It's the largest such rise on the way back from the path's end.", "eV": {"r²SCAN+rVV10": 1.42, "HSE06-D3(BJ)": 1.59, "rev-vdW-DF2": 1.41, "RPBE": 1.72, "ωB97M-V": 1.65}, "agreement": "The slab's 4 methods with dispersion span 0.24 eV, or 17% of r²SCAN+rVV10's value.", "zero_point_term_to_add_eV": {"r²SCAN+rVV10": -0.05}}, {"quantity": "largest rise", "definition": "Each method's own largest rise from one state to a later one, between the reactants and the products, among the states that it calculated. In r²SCAN+rVV10 it's from the path's start to saddle 1.", "eV": {"r²SCAN+rVV10": 1.02, "HSE06-D3(BJ)": 1.06, "rev-vdW-DF2": 0.89, "RPBE": 1.79, "ωB97M-V": 1.29}, "agreement": "The slab's 4 methods with dispersion span 0.40 eV, or 39% of r²SCAN+rVV10's value.", "zero_point_term_to_add_eV": {"r²SCAN+rVV10": -0.06}}, {"quantity": "adsorption energy", "definition": "The energy of the path's start less that of the reactants apart. It's negative where the gas binds, before it reacts. Only places near the reacting sites were searched.", "eV": {"r²SCAN+rVV10": -0.37, "HSE06-D3(BJ)": -0.55, "rev-vdW-DF2": -0.35, "RPBE": 0.38, "ωB97M-V": -0.47}, "agreement": "The slab's 4 methods with dispersion agree on the sign, and span 0.20 eV, or 54% of r²SCAN+rVV10's value. RPBE, without dispersion, has the opposite sign to r²SCAN+rVV10.", "zero_point_term_to_add_eV": {"r²SCAN+rVV10": 0.01}}, {"quantity": "reaction energy", "definition": "The energy of the products apart less that of the reactants apart. It's negative where the step releases energy. The surface after was relaxed from this path's end, and may not be in its lowest form.", "eV": {"r²SCAN+rVV10": -0.49, "HSE06-D3(BJ)": -0.8, "rev-vdW-DF2": -0.61, "RPBE": -0.02, "ωB97M-V": -0.57}, "agreement": "The slab's 4 methods with dispersion agree on the sign, and span 0.31 eV, or 63% of r²SCAN+rVV10's value.", "zero_point_term_to_add_eV": {"r²SCAN+rVV10": -0.04}}, {"quantity": "reaction energy before anything leaves", "definition": "The energy of the path's end less that of the reactants apart.", "eV": {"r²SCAN+rVV10": -0.77, "HSE06-D3(BJ)": -1.08, "rev-vdW-DF2": -0.87, "RPBE": 0.07, "ωB97M-V": -0.84}, "agreement": "The slab's 4 methods with dispersion agree on the sign, and span 0.31 eV, or 40% of r²SCAN+rVV10's value. RPBE, without dispersion, has the opposite sign to r²SCAN+rVV10.", "zero_point_term_to_add_eV": {"r²SCAN+rVV10": 0.0}}, {"quantity": "desorption energy of what leaves", "definition": "The energy of the products apart less that of the path's end. It includes the surface's relaxation afterwards, and no barrier to it was searched for.", "eV": {"r²SCAN+rVV10": 0.28, "HSE06-D3(BJ)": 0.28, "rev-vdW-DF2": 0.25, "RPBE": -0.09, "ωB97M-V": 0.27}, "agreement": "The slab's 4 methods with dispersion agree on the sign, and span 0.03 eV, or 11% of r²SCAN+rVV10's value. RPBE, without dispersion, has the opposite sign to r²SCAN+rVV10.", "zero_point_term_to_add_eV": {"r²SCAN+rVV10": -0.04}}], "rate_constants": {"about": "log₁₀ of rates in s⁻¹ over one saddle at one site, by harmonic transition-state theory. Each takes its method's energies, and r²SCAN+rVV10's quantum vibrations of the atoms that the zero-point terms cover, with those under 50 cm⁻¹ raised to that. The spread is that of the methods with dispersion. It isn't the whole error, since tunnelling, other paths, anharmonic motion and the other atoms' entropy are left out. None is given where a barrier is too low for the theory, or from a molecule that the method binds by under 3kT. They haven't been checked against measurements, and aren't rates of growth or etching.", "tables": [{"of": "From the gas over saddle 1. It's for a free site and an ideal gas at 1 Torr, and holds while adsorbed molecules mostly desorb again. None is given where they would mostly fill the site.", "rates": [{"celsius": 400, "log10_per_second": {"r²SCAN+rVV10": -3.3, "HSE06-D3(BJ)": -2.3, "rev-vdW-DF2": -2.5, "RPBE": -11.9, "ωB97M-V": -4.6}, "spread_in_decades": 2.3}, {"celsius": 600, "log10_per_second": {"r²SCAN+rVV10": -2.0, "HSE06-D3(BJ)": -1.2, "rev-vdW-DF2": -1.4, "RPBE": -8.6, "ωB97M-V": -3.0}, "spread_in_decades": 1.8}, {"celsius": 800, "log10_per_second": {"r²SCAN+rVV10": -1.2, "HSE06-D3(BJ)": -0.5, "rev-vdW-DF2": -0.7, "RPBE": -6.5, "ωB97M-V": -1.9}, "spread_in_decades": 1.4}, {"celsius": 1000, "log10_per_second": {"r²SCAN+rVV10": -0.5, "HSE06-D3(BJ)": 0.0, "rev-vdW-DF2": -0.1, "RPBE": -5.1, "ωB97M-V": -1.2}, "spread_in_decades": 1.2}]}, {"of": "From the path's start over saddle 1. The molecule can desorb instead, so this doesn't rank gases by how readily they react.", "rates": [{"celsius": 400, "log10_per_second": {"r²SCAN+rVV10": 5.5, "HSE06-D3(BJ)": 5.2, "rev-vdW-DF2": 6.4, "RPBE": null, "ωB97M-V": 3.5}, "spread_in_decades": 2.9}, {"celsius": 600, "log10_per_second": {"r²SCAN+rVV10": 7.2, "HSE06-D3(BJ)": 7.0, "rev-vdW-DF2": 7.9, "RPBE": null, "ωB97M-V": 5.7}, "spread_in_decades": 2.2}, {"celsius": 800, "log10_per_second": {"r²SCAN+rVV10": 8.3, "HSE06-D3(BJ)": 8.1, "rev-vdW-DF2": 8.9, "RPBE": null, "ωB97M-V": 7.0}, "spread_in_decades": 1.9}, {"celsius": 1000, "log10_per_second": {"r²SCAN+rVV10": 9.0, "HSE06-D3(BJ)": 8.9, "rev-vdW-DF2": 9.5, "RPBE": null, "ωB97M-V": 8.0}, "spread_in_decades": 1.5}]}, {"of": "Backwards from the path's end over saddle 1. The molecule can desorb instead, so this doesn't rank gases by how readily they react.", "rates": [{"celsius": 400, "log10_per_second": {"r²SCAN+rVV10": 1.5, "HSE06-D3(BJ)": 0.2, "rev-vdW-DF2": 1.5, "RPBE": null, "ωB97M-V": -0.3}, "spread_in_decades": 1.8}, {"celsius": 600, "log10_per_second": {"r²SCAN+rVV10": 3.8, "HSE06-D3(BJ)": 2.8, "rev-vdW-DF2": null, "RPBE": null, "ωB97M-V": 2.5}}]}]}, "states": {"about": "All of these are r²SCAN+rVV10's, unless a key names another method. An atom's number is its place in the cell, and a bonded neighbour is any atom within about 1.3 times the sum of the covalent radii, which at a saddle can be a mere contact. Energies count from the surface before the step, with any arriving gas far away. An imaginary wavenumber is from DFT's curvature along a direction that the optimiser's model gave, so its size is a lower limit. Stiff vibrations are the harmonic ones above 1300 cm⁻¹, of the atoms around the reacting bonds alone. Bader's charges are left out where their basins were doubtful, and on a slab with covalent bonds between like atoms, where their signs can mislead. Löwdin's are on another scale, and are too positive by the electrons that their orbitals miss, as their mean shows. A slab's gap and edges are those of the whole thin slab at its k-points, surface states and underside included, so they aren't the material's own. Those points omit Γ, so they can overstate even the slab's gap, and serve only to compare states. Where a molecule has no bound empty level, its LUMO is a state of its box. The dipole is the whole cell's, and is positive where its positive end is on top.", "in_order": [{"state": "the surface before the step", "is": "a minimum", "lengths_Å": {"Ge11–H159": 1.54}, "stiff_vibrations_per_cm": [2061, 2067], "bonded_neighbours_Å": {"Ge11": "H159 1.54, Si23 2.39, Si27 2.39, Ge12 2.49", "H159": "Ge11 1.54"}, "loewdin_charges_e": {"Ge11": 0.05, "H159": -0.01, "mean of all atoms": 0.04}, "gap_eV": {"r²SCAN+rVV10": 1.99, "HSE06-D3(BJ)": 2.44}, "band_edges_from_the_vacuum_eV": {"r²SCAN+rVV10": {"highest_filled": -5.37, "lowest_empty": -3.38}, "HSE06-D3(BJ)": {"highest_filled": -5.62, "lowest_empty": -3.17}}, "dipole_e_Å": 0.21}, {"state": "the arriving gas", "is": "a molecule of SnCl₄", "lengths_Å": {"Sn161–Cl162": 2.29}, "bonded_neighbours_Å": {"Sn161": "Cl162 2.29, Cl165 2.30, Cl163 2.30, Cl164 2.30", "Cl162": "Sn161 2.29"}, "loewdin_charges_e": {"Sn161": 1.33, "Cl162": -0.27, "mean of all atoms": 0.05}, "homo_lumo_gap_eV": {"r²SCAN+rVV10": 4.75, "HSE06-D3(BJ)": 5.72}}, {"state": "the path's start", "is": "a minimum", "energy_eV": -0.37, "lengths_Å": {"Sn161–Ge11": 4.28, "Cl162–H159": 3.04, "Sn161–Cl162": 2.3, "Ge11–H159": 1.54}, "stiff_vibrations_per_cm": [2063, 2070], "bonded_neighbours_Å": {"Ge11": "H159 1.54, Si23 2.39, Si27 2.39, Ge12 2.48", "H159": "Ge11 1.54", "Sn161": "Cl162 2.30, Cl163 2.30, Cl165 2.30, Cl164 2.30", "Cl162": "Sn161 2.30"}, "loewdin_charges_e": {"Ge11": 0.07, "H159": -0.07, "Sn161": 1.3, "Cl162": -0.27, "mean of all atoms": 0.04}, "gap_eV": {"r²SCAN+rVV10": 1.42, "HSE06-D3(BJ)": 1.97}, "dipole_e_Å": 0.11}, {"state": "saddle 1", "is": "a saddle", "energy_eV": 0.65, "lengths_Å": {"Sn161–Ge11": 2.81, "Cl162–H159": 2.7, "Sn161–Cl162": 2.44, "Ge11–H159": 1.58}, "angles_deg": {"Cl162–Sn161–Ge11": 85, "H159–Ge11–Sn161": 59, "Sn161–Cl162–H159": 56, "Ge11–H159–Cl162": 109}, "imaginary_wavenumber_per_cm": 530, "stiff_vibrations_per_cm": [1823, 2079], "bonded_neighbours_Å": {"Ge11": "H159 1.58, Si27 2.36, Si23 2.41, Ge12 2.69, Sn161 2.81", "H159": "Ge11 1.58", "Sn161": "Cl163 2.33, Cl165 2.35, Cl162 2.44, Cl164 2.46, Ge11 2.81", "Cl162": "Sn161 2.44"}, "loewdin_charges_e": {"Ge11": -0.02, "H159": 0.07, "Sn161": 1.13, "Cl162": -0.39, "mean of all atoms": 0.04}, "gap_eV": {"r²SCAN+rVV10": 1.67, "HSE06-D3(BJ)": 2.12}, "dipole_e_Å": -0.71}, {"state": "intermediate 1", "is": "a minimum", "energy_eV": 0.0, "lengths_Å": {"Sn161–Ge11": 2.62, "Cl162–H159": 3.05, "Sn161–Cl162": 2.46, "Ge11–H159": 1.73}, "other_bonds_since_the_reactants": "Ge12–H159 formed, and Ge11–Ge12 parted"}, {"state": "saddle 2", "is": "a saddle", "energy_eV": 0.51, "lengths_Å": {"Sn161–Ge11": 2.61, "Cl162–H159": 1.87, "Sn161–Cl162": 2.72, "Ge11–H159": 1.87}, "angles_deg": {"Cl162–Sn161–Ge11": 76, "H159–Ge11–Sn161": 76, "Sn161–Cl162–H159": 74, "Ge11–H159–Cl162": 123}, "imaginary_wavenumber_per_cm": 731, "stiff_vibrations_per_cm": [2087], "bonded_neighbours_Å": {"Ge11": "H159 1.87, Si27 2.39, Si23 2.40, Sn161 2.61, Ge12 2.86", "H159": "Ge12 1.84, Ge11 1.87", "Sn161": "Cl163 2.32, Cl165 2.34, Cl164 2.44, Cl162 2.72, Ge11 2.61", "Cl162": "Sn161 2.72"}, "loewdin_charges_e": {"Ge11": 0.01, "H159": 0.1, "Sn161": 1.07, "Cl162": -0.39, "mean of all atoms": 0.04}, "gap_eV": {"r²SCAN+rVV10": 1.91, "HSE06-D3(BJ)": 2.39}, "dipole_e_Å": -0.75, "other_bonds_since_the_reactants": "Ge12–H159 formed"}, {"state": "the path's end", "is": "a minimum", "energy_eV": -0.77, "lengths_Å": {"Sn161–Ge11": 2.62, "Cl162–H159": 1.3, "Sn161–Cl162": 3.79, "Ge11–H159": 4.27}, "stiff_vibrations_per_cm": [2096, 2687], "bonded_neighbours_Å": {"Ge11": "Si27 2.39, Si23 2.39, Ge12 2.49, Sn161 2.62", "H159": "Cl162 1.30", "Sn161": "Cl165 2.34, Cl164 2.35, Cl163 2.37, Ge11 2.62", "Cl162": "H159 1.30"}, "loewdin_charges_e": {"Ge11": -0.1, "H159": 0.25, "Sn161": 1.01, "Cl162": -0.21, "mean of all atoms": 0.04}, "gap_eV": {"r²SCAN+rVV10": 1.98, "HSE06-D3(BJ)": 2.43}, "dipole_e_Å": -0.36}, {"state": "the surface after the step", "is": "a minimum", "lengths_Å": {"Sn161–Ge11": 2.61}, "stiff_vibrations_per_cm": [2081], "bonded_neighbours_Å": {"Ge11": "Si27 2.39, Si23 2.39, Ge12 2.49, Sn161 2.61", "Sn161": "Cl163 2.33, Cl164 2.35, Cl165 2.35, Ge11 2.61"}, "loewdin_charges_e": {"Ge11": -0.12, "Sn161": 1.03, "mean of all atoms": 0.04}, "gap_eV": {"r²SCAN+rVV10": 1.99, "HSE06-D3(BJ)": 2.44}, "band_edges_from_the_vacuum_eV": {"r²SCAN+rVV10": {"highest_filled": -5.84, "lowest_empty": -3.85}, "HSE06-D3(BJ)": {"highest_filled": -6.09, "lowest_empty": -3.65}}, "dipole_e_Å": -0.4}, {"state": "the leaving gas", "is": "a molecule of HCl", "lengths_Å": {"Cl162–H159": 1.28}, "stiff_vibrations_per_cm": [2974], "bonded_neighbours_Å": {"H159": "Cl162 1.28", "Cl162": "H159 1.28"}, "loewdin_charges_e": {"H159": 0.28, "Cl162": -0.19, "mean of all atoms": 0.05}, "homo_lumo_gap_eV": {"r²SCAN+rVV10": 7.77, "HSE06-D3(BJ)": 8.29}}]}, "structures": {"about": "Positions in Å of the reacting groups and the atoms that hold them, with the vacuum along +z. The slab is periodic in its plane, so two bonded atoms may be printed a cell apart. The minima and saddles are r²SCAN+rVV10's.", "the path's start": "Ge11 8.40 7.69 15.00; Ge12 10.88 7.69 15.02; Si23 7.79 5.73 13.78; Si27 7.79 9.64 13.78; H159 7.91 7.69 16.46; Sn161 6.10 7.69 18.61; Cl162 8.23 7.69 19.48; Cl163 4.60 7.69 20.36; Cl164 5.73 9.61 17.40; Cl165 5.73 5.76 17.41", "saddle 1": "Ge11 8.30 7.74 14.90; Ge12 10.99 7.69 14.95; Si23 7.82 5.65 13.80; Si27 7.78 9.73 13.74; H159 9.18 8.03 16.19; Sn161 7.24 7.37 17.48; Cl162 9.13 5.86 17.80; Cl163 7.38 8.17 19.66; Cl164 5.86 9.28 16.79; Cl165 5.60 5.70 17.27", "saddle 2": "Ge11 8.23 7.72 14.98; Ge12 11.09 7.69 15.00; Si23 7.78 5.70 13.78; Si27 7.80 9.72 13.73; H159 9.67 7.09 15.99; Sn161 7.31 7.75 17.42; Cl162 9.44 6.06 17.54; Cl163 8.14 8.79 19.33; Cl164 5.69 9.50 16.89; Cl165 5.83 6.02 17.93", "the path's end": "Ge11 8.42 7.69 14.92; Ge12 10.92 7.70 15.03; Si23 7.78 5.70 13.76; Si27 7.79 9.67 13.74; H159 9.65 6.59 18.86; Sn161 7.24 7.89 17.25; Cl162 10.00 5.49 18.26; Cl163 8.56 8.54 19.11; Cl164 5.66 9.63 17.20; Cl165 5.99 6.05 17.98"}, "notes_on_the_results": {"doubts": ["By intermediate 1, Ge11–Ge12 parted too. The equation doesn't show that, and the energies include it."]}, "run_times": ["relaxations with the learned potential PET-MAD and D3(BJ) (160 atoms): 35 s on 8 vCPUs (AMD EPYC).", "search for the step's paths with the learned potential PET-MAD and D3(BJ) (165 atoms): 3,871 s on 16 vCPUs (Intel Xeon).", "r²SCAN+rVV10 relaxation in our DFT code, with the learned potential PET-MAD choosing the steps, 4 runs (160 to 165 atoms): 54 to 272 s each on 16 vCPUs (AMD EPYC, Intel Xeon).", "r²SCAN+rVV10 single point in our DFT code, with a search for lower electronic states, 9 runs (160 to 165 atoms): 128 to 288 s each on 16 vCPUs (AMD EPYC, Intel Xeon).", "r²SCAN+rVV10 relaxation of a molecule in our DFT code, with the learned potential PET-MAD choosing the steps, 2 runs (2 to 5 atoms): 12 to 35 s each on 8 vCPUs (AMD EPYC, Intel Xeon).", "r²SCAN+rVV10 single point of a molecule in our DFT code, with a search for lower electronic states, 2 runs (2 to 5 atoms): 16 to 27 s each on 8 vCPUs (AMD EPYC).", "r²SCAN+rVV10 search for saddles and their ends in our DFT code, with the learned potential PET-MAD choosing the steps (165 atoms): 6,424 s on 16 vCPUs (AMD EPYC).", "rev-vdW-DF2 single point of a molecule in our DFT code, with a search for lower electronic states, 2 runs (2 to 5 atoms): 15 to 21 s each on 8 vCPUs (AMD EPYC).", "RPBE single point of a molecule in our DFT code, with a search for lower electronic states, 2 runs (2 to 5 atoms): 8 to 14 s each on 8 vCPUs (AMD EPYC, Intel Xeon).", "HSE06-D3(BJ) single point of a molecule in our DFT code, with a search for lower electronic states, 2 runs (2 to 5 atoms): 21 s each on 8 vCPUs (AMD EPYC, Intel Xeon).", "ωB97M-V single point of a molecule in our DFT code, with a search for lower electronic states, 2 runs (2 to 5 atoms): 53 to 60 s each on 8 vCPUs (AMD EPYC, Intel Xeon).", "rev-vdW-DF2 single point in our DFT code, with a search for lower electronic states (160 atoms): 64 s on 16 vCPUs (AMD EPYC).", "RPBE single point in our DFT code, with a search for lower electronic states (160 atoms): 91 s on 16 vCPUs (Intel Xeon).", "HSE06-D3(BJ) single point in our DFT code, with a search for lower electronic states (160 atoms): 25 s on one H200.", "ωB97M-V single point in our DFT code, with a search for lower electronic states (160 atoms): 73 s on one H200.", "rev-vdW-DF2 single points on 5 structures in our DFT code, with a search for lower electronic states (165 atoms): 516 s on 16 vCPUs (AMD EPYC).", "RPBE single points on 5 structures in our DFT code, with a search for lower electronic states (165 atoms): 475 s on 16 vCPUs (AMD EPYC).", "HSE06-D3(BJ) single points on 5 structures in our DFT code, with a search for lower electronic states (165 atoms): 103 s on one H200.", "ωB97M-V single points on 5 structures in our DFT code, with a search for lower electronic states (165 atoms): 422 s on one H200.", "r²SCAN+rVV10 force constants by finite differences in our DFT code, 6 runs (160 to 165 atoms): 383 to 1,923 s each on 16 vCPUs (AMD EPYC, Intel Xeon).", "r²SCAN+rVV10 force constants by finite differences in our DFT code, 2 runs (2 to 5 atoms): 42 to 138 s each on 8 vCPUs (AMD EPYC)."]}